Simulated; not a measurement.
{"formula": "Ba6Bi2Al12O27", "space_group": "R3", "property": "electric field gradients and quadrupole couplings", "method": {"name": "r²SCAN", "program": "dft", "known_error": "In our tests on 74 crystals, 83 quadrupole couplings of various elements lay typically 10% from the measured ones, and within 25% four times in five, though small ones can be far off."}, "notes": ["The gradients are for atoms at rest. Vzz is the tensor's principal value of largest size. A coupling is the size of eQVzz/h, for the isotope's tabulated quadrupole moment Q (Stone, IAEA, INDC(NDS)-0833, 2021, and for Bi arXiv:2503.19488). A site's number counts its element's sites in the structure's order. The gradients are calculated with harder PAW data than usual, which can change the gradients at elements other than Bi by about a tenth.", "Spin–orbit coupling is left out, which can move the gradients at and beside Bi. In our tests it moved some heavy elements' by next to nothing, and Bi's in Bi₂Se₃ by over half.", "The remaining notes are on the crystal's structure and ground state.", "With spin–orbit coupling a gap in r²SCAN is usually too narrow, so it needn't be nearer the real one than the gap without."], "caution": "Some of these results are doubtful; see the notes after them.", "structure": {"cell": {"a": 18.241, "c": 7.383}, "sites": [["Ba", "9b", 0.0808, 0.517, 0], ["Ba", "9b", 0.1878, 0.7721, 0.8231], ["Bi", "3a", 0, 0, 0.0215], ["Bi", "3a", 0, 0, 0.432], ["Al", "9b", 0.0163, 0.2772, 0.9434], ["Al", "9b", 0.0719, 0.682, 0.2079], ["Al", "9b", 0.0798, 0.885, 0.7808], ["Al", "9b", 0.1918, 0.0792, 0.7097], ["O", "9b", 0.015, 0.7242, 0.3131], ["O", "9b", 0.0243, 0.1422, 0.6389], ["O", "9b", 0.0551, 0.3754, 0.837], ["O", "9b", 0.0615, 0.592, 0.3146], ["O", "9b", 0.0816, 0.5127, 0.6184], ["O", "9b", 0.089, 0.0041, 0.2302], ["O", "9b", 0.137, 0.3969, 0.5049], ["O", "9b", 0.1441, 0.1211, 0.8584], ["O", "9b", 0.181, 0.7594, 0.2011]], "relaxed_in": "r²SCAN", "starting_structure": "a guess, made by putting other elements into another crystal's structure, and relaxing or resizing it with learned potentials"}, "values": {"sites": {"Ba1": {"Vzz_1e21_V_per_m2": -12.7, "asymmetry": 0.86, "isotope": "137Ba", "quadrupole_coupling_size_MHz": 72.4, "highest_NQR_line_MHz": 40.4}, "Ba2": {"Vzz_1e21_V_per_m2": 9.8, "asymmetry": 0.61, "isotope": "137Ba", "quadrupole_coupling_size_MHz": 55.9, "highest_NQR_line_MHz": 29.6}, "Bi1": {"Vzz_1e21_V_per_m2": -58.1, "asymmetry": 0.0, "Vzz_axis": "along c", "isotope": "209Bi", "quadrupole_coupling_size_MHz": 593, "highest_NQR_line_MHz": 98.8}, "Bi2": {"Vzz_1e21_V_per_m2": -62.7, "asymmetry": 0.0, "Vzz_axis": "along c", "isotope": "209Bi", "quadrupole_coupling_size_MHz": 639, "highest_NQR_line_MHz": 107}, "Al1": {"Vzz_1e21_V_per_m2": -0.85, "asymmetry": 0.49, "isotope": "27Al", "quadrupole_coupling_size_MHz": 3.01, "highest_NQR_line_MHz": 0.866}, "Al2": {"Vzz_1e21_V_per_m2": -1.01, "asymmetry": 0.31, "isotope": "27Al", "quadrupole_coupling_size_MHz": 3.57, "highest_NQR_line_MHz": 1.05}, "Al3": {"Vzz_1e21_V_per_m2": -0.86, "asymmetry": 0.7, "isotope": "27Al", "quadrupole_coupling_size_MHz": 3.06, "highest_NQR_line_MHz": 0.85}, "Al4": {"Vzz_1e21_V_per_m2": -1.11, "asymmetry": 0.4, "isotope": "27Al", "quadrupole_coupling_size_MHz": 3.93, "highest_NQR_line_MHz": 1.14}, "O1": {"Vzz_1e21_V_per_m2": 2.86, "asymmetry": 0.63, "isotope": "17O", "quadrupole_coupling_size_MHz": 1.77, "highest_NQR_line_MHz": 0.499}, "O2": {"Vzz_1e21_V_per_m2": 2.57, "asymmetry": 0.71, "isotope": "17O", "quadrupole_coupling_size_MHz": 1.59, "highest_NQR_line_MHz": 0.441}, "O3": {"Vzz_1e21_V_per_m2": 2.75, "asymmetry": 0.46, "isotope": "17O", "quadrupole_coupling_size_MHz": 1.71, "highest_NQR_line_MHz": 0.492}, "O4": {"Vzz_1e21_V_per_m2": 2.61, "asymmetry": 0.27, "isotope": "17O", "quadrupole_coupling_size_MHz": 1.61, "highest_NQR_line_MHz": 0.477}, "O5": {"Vzz_1e21_V_per_m2": 2.72, "asymmetry": 0.55, "isotope": "17O", "quadrupole_coupling_size_MHz": 1.68, "highest_NQR_line_MHz": 0.48}, "O6": {"Vzz_1e21_V_per_m2": -5.86, "asymmetry": 0.89, "isotope": "17O", "quadrupole_coupling_size_MHz": 3.63, "highest_NQR_line_MHz": 0.976}, "O7": {"Vzz_1e21_V_per_m2": 2.65, "asymmetry": 0.29, "isotope": "17O", "quadrupole_coupling_size_MHz": 1.64, "highest_NQR_line_MHz": 0.484}, "O8": {"Vzz_1e21_V_per_m2": 2.54, "asymmetry": 0.89, "isotope": "17O", "quadrupole_coupling_size_MHz": 1.57, "highest_NQR_line_MHz": 0.424}, "O9": {"Vzz_1e21_V_per_m2": 2.76, "asymmetry": 0.09, "isotope": "17O", "quadrupole_coupling_size_MHz": 1.71, "highest_NQR_line_MHz": 0.512}}}, "ground_state": {"method": "r²SCAN", "program": "dft", "energy_above_hull_meV_per_atom": 0, "magnetic_order": "none"}, "notes_on_the_results": {"notes": ["By Löwdin's projections, Bi1's p orbital along the axis of Vzz holds 0.65 electrons, and the two across it 0.51 each on average; Bi2's p orbital along the axis of Vzz holds 0.68 electrons, and the two across it 0.51 each on average. These counts move charge from anions to cations, so they compare only between sites with like neighbours, and to about 0.03 electron. In our tests an imbalance of under 0.2 electron followed the gradient poorly.", "Where the asymmetry is near 1, Vzz's sign and axis say little.", "The remaining notes are on the crystal's structure and ground state.", "The ground state's band edges weren't searched for again with spin–orbit coupling, so its gap with that may be too wide.", "Without spin–orbit coupling, a wide gap in r²SCAN of an oxide of Bi is typically within about 10% of the measured edge of absorption."]}, "run_times": {"this_property": ["r²SCAN single point with electric field gradients (47 atoms, 56 k-points, 800 eV cutoff): 89 s on 16 vCPUs (AMD EPYC).", "r²SCAN single point (47 atoms, 56 k-points): 42 s on 16 vCPUs (AMD EPYC).", "Together these used 35 vCPU-minutes."]}}